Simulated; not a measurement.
{"formula": "SiC", "space_group": "P6_3mc", "property": "a dopant's or impurity's charge states, levels and formation energy", "of": {"defect": "Er on Si's site", "site": ["Si", "2a", 0, 0, 0]}, "series": ["Guests on Si's site in SiC (P6_3mc)", "Er on Si's site in different crystals"], "results": {"r²SCAN": {"method": {"name": "r²SCAN supercell at one k-point, searched from several starting structures in PBEsol, corrected for its size, and set against HSE06's band edges, with the energies of the states that are stable or nearly so from a larger supercell of 184 atoms, with the 4f electrons of Er held in the core, as many as Er³⁺ has", "program": "VASP 6.6.1 for the supercells and the alignment of the band edges, and our DFT code for the host's permittivities, gap in HSE06 and competing phases, with our own scripts for the search, the relaxations and the size correction", "known_error": "As it's run here, 23 levels of single acceptors were 0.20 eV from measured ones on average, or 48% of their mean depth, and mostly too deep. It gave no value for 1 more, which may be the harder ones. The tests of the method as it's run here weren't blind: the calculation, and our rules for which values count, were refined after results on those cases had been seen, though nothing was fitted to them. With earlier builds and no larger supercell, a blind test missed our pass mark on 15 acceptors, whose depths were 0.20 eV from measured ones on average (75% of the mean depth), and mostly too large. Any level at which the 4f shell of Er gains or loses an electron is missing, and so is any charge that needs one. Formation energies were checked only for 8 interstitial 3d metals in Si, and were 0.43 eV (16%) from measured ones on average, and mostly too low.", "formation_energies": "They are VASP's, all raised by 0.17 eV, which is our DFT code's difference from it on single points at a charge of −1, each with its own elements. That is because VASP's PAW files here are lighter."}, "values": {"host_band_gap_in_HSE06_eV": 3.14, "stable_charges": [1, 0, -1], "transition_levels": [{"charges": "+1/0", "above_valence_band_eV": 0.48, "below_conduction_band_eV": 2.65}, {"charges": "0/-1", "above_valence_band_eV": 0.91, "below_conduction_band_eV": 2.22}], "formation_energy_with_fermi_level_at_valence_band_top_eV": {"+1": 3.39, "0": 3.88, "-1": 4.79}, "formation_energy_with_fermi_level_in_mid_gap_eV": 3.22, "growth_for_these_energies": {"chemical_potentials_from_elements_at_0_K_eV": {"Er": 0.0, "Si": 0.0}}, "unpaired_electrons_outside_4f_shells": {"+1": 2, "0": 1, "-1": 0}}, "bader_charges": {"method": "Bader's partition of r²SCAN's density in our DFT code, on VASP's structures and spins, in units of e. They are usually much smaller than formal charges.", "by_the_cell's_charge": {"+1": {"guest": 1.77, "atom_that_it_replaces": 2.9, "nearest_neighbours": [{"element": "C", "count": 4, "mean_charge": -2.57, "in_the_perfect_crystal": -2.89}]}, "0": {"guest": 1.74, "atom_that_it_replaces": 2.9, "nearest_neighbours": [{"element": "C", "count": 4, "mean_charge": -2.68, "in_the_perfect_crystal": -2.89}]}, "−1": {"guest": 1.73, "atom_that_it_replaces": 2.9, "nearest_neighbours": [{"element": "C", "count": 4, "mean_charge": -2.8, "in_the_perfect_crystal": -2.89}]}}}, "second_code": {"method": "Our DFT code repeated the stable states in r²SCAN as single points on VASP's structures and spins, with its own PAW files and its own energies of the elements. It then searched each for a lower electronic state, with the spin free and the atoms held. The structures, the band edges, any change in a larger supercell and any hydrogen-like estimate are taken from the first calculation, so those aren't checked.", "levels_above_valence_band": {"(+1/0)": {"VASP_eV": 0.48, "dft_eV": 0.47, "difference_as_percent_of_the_gap": -0.4}, "(0/−1)": {"VASP_eV": 0.91, "dft_eV": 0.89, "difference_as_percent_of_the_gap": -0.6}}, "formation_energy_from_the_elements_in_mid_gap": {"VASP_eV": 3.05, "dft_eV": 3.22, "difference_as_percent": 5.7}, "search_by_charge": {"+1": "It found no state more than 0.05 eV lower.", "0": "It found no state more than 0.05 eV lower.", "−1": "It found no state more than 0.05 eV lower."}}, "g0w0": {"method": "Our DFT code ran G₀W₀ from r²SCAN, without spin–orbit coupling, on the host's own cell, with a k-mesh of 6×6×2, and on the defect's closed shells, with the supercell's 96 sites and one k-point. A closed shell's quasiparticle gives the level with the atoms held, and our own code corrects that for the cell's size, taking its charge as a point. VASP's energy of the relaxation that follows is added where an electron leaves, and subtracted where one arrives. A level that takes several electrons at once is the mean of its steps. These levels weren't converged in the cell's size or checked against measurements, and a d or f level can depend strongly on the functional from which G₀W₀ starts.", "host's_gap_eV": 3.47, "levels": {"(0/−1)": {"r²SCAN's_level_as_percent_of_HSE06's_gap": 29, "G₀W₀'s_level_above_its_valence_band_eV": 0.88, "as_percent_of_its_gap": 25, "steps": [{"from_charge": -1, "to_charge": 0, "G₀W₀'s_level_with_the_atoms_held_eV": 0.69, "r²SCAN's_relaxation_energy_eV": 0.26, "change_in_a_larger_supercell_eV": -0.07}]}}}}, "HSE06": {"method": {"name": "HSE06 supercell at one k-point, with the atoms relaxed from where r²SCAN left them after a search in PBEsol, and from its own state with a further hole, and corrected for its size, with r²SCAN's changes of energy in a larger supercell of 184 atoms, with the 4f electrons of Er held in the core, as many as Er³⁺ has", "program": "Our DFT code, after the semilocal runs in VASP 6.6.1, with our own scripts for the search, the relaxations and the size correction", "known_error": "As it's run here, 22 levels of single acceptors were 0.12 eV from measured ones on average, or 29% of their mean depth. It gave no value for 2 more, which may be the harder ones. The tests of the method as it's run here weren't blind: the calculation, and our rules for which values count, were refined after results on those cases had been seen, though nothing was fitted to them. Any level at which the 4f shell of Er gains or loses an electron is missing, and so is any charge that needs one."}, "values": {"host_band_gap_eV": 3.14, "stable_charges": [1, 0, -1], "transition_levels": [{"charges": "+1/0", "above_valence_band_eV": 0.22, "below_conduction_band_eV": 2.92}, {"charges": "0/-1", "above_valence_band_eV": 0.71, "below_conduction_band_eV": 2.43}], "capture_of_a_carrier": {"charge_before": 0, "captures": "electron", "zero_phonon_line_eV": 2.43, "relaxation_energy_eV": 0.49, "mean_phonon_energy_meV": 75, "huang_rhys_factor": 6.5, "classical_barrier_to_nonradiative_capture_eV": 1.94, "emission_peak_if_radiative_eV": 1.94, "emission_width_at_300_K_eV": 0.48}}}, "DD-RSH-CAM": {"method": {"name": "DD-RSH-CAM supercell at one k-point, with the atoms relaxed from where r²SCAN left them after a search in PBEsol, and from its own state with a further hole, and corrected for its size, with r²SCAN's changes of energy in a larger supercell of 184 atoms, with the 4f electrons of Er held in the core, as many as Er³⁺ has", "program": "Our DFT code, after the semilocal runs in VASP 6.6.1, with our own scripts for the search, the relaxations and the size correction", "known_error": "As it's run here, 20 levels of single acceptors were 0.53 eV from measured ones on average, or 122% of their mean depth, and mostly too deep. We count that as a miss. It gave no value for 4 more, which may be the harder ones. The tests of the method as it's run here weren't blind: the calculation, and our rules for which values count, were refined after results on those cases had been seen, though nothing was fitted to them. Any level at which the 4f shell of Er gains or loses an electron is missing, and so is any charge that needs one."}, "values": {"host_band_gap_eV": 3.34, "stable_charges": [1, 0, -1], "transition_levels": [{"charges": "+1/0", "above_valence_band_eV": 0.4, "below_conduction_band_eV": 2.94}, {"charges": "0/-1", "above_valence_band_eV": 0.9, "below_conduction_band_eV": 2.44}], "capture_of_a_carrier": {"charge_before": 0, "captures": "electron", "zero_phonon_line_eV": 2.44, "relaxation_energy_eV": 0.49, "mean_phonon_energy_meV": 75, "huang_rhys_factor": 6.5, "classical_barrier_to_nonradiative_capture_eV": 1.97, "emission_peak_if_radiative_eV": 1.96, "emission_width_at_300_K_eV": 0.47}}}}, "formation_energy_from_the_elements_in_mid_gap": {"about": "The guest comes from its element at 0 K, and any atom that it replaces returns to its own, so no compound limits their chemical potentials. The Fermi level is in the middle of HSE06's gap, and each method has its own lowest charge there. The elements have r²SCAN's structures and magnetic orders in each method, but for weak moments and moves worth under 0.05 eV, and any change that r²SCAN found in a larger supercell is added in each, unless the notes on HSE06 say otherwise. Unless it's noted otherwise, the r²SCAN and rev-vdW-DF2 values are VASP's, shifted by our DFT code's difference from it on single points in r²SCAN. The HSE06 value comes from the same code and supercells as its levels, with no dispersion forces. The rev-vdW-DF2 value comes from single points in VASP on r²SCAN's structures and spins, at each charge within 0.5 eV of the lowest in r²SCAN. HSE06's and rev-vdW-DF2's formation energies haven't been checked against measurements. The 4f electrons of Er are held in the core, in the metal too, which may move all these values alike by some tenths of an eV.", "r²SCAN": {"program": "VASP, shifted towards our DFT code", "charge": -1, "energy_eV": 3.22}, "HSE06": {"program": "our DFT code", "charge": -1, "energy_eV": 3.37, "by_charge_with_fermi_level_at_valence_band_top_eV": {"+1": 4.01, "0": 4.23, "−1": 4.94}}, "rev-vdW-DF2": {"program": "VASP, shifted towards our DFT code", "charge": -1, "energy_eV": 3.38}, "agreement": {"on_the_sign": "they agree", "spread_eV": 0.16, "spread_as_percent_of_the_mean_size": 5}}, "explaining_quantities": {"about": "These are for the first supercell, and the charges that came out stable, except those whose energy is only an estimate. Each functional relaxes from the last one's structure, and stops once it's predicted to gain under 8 meV more (16 in r²SCAN, after its first step), so distances may be a few hundredths of an Å off its own minimum, or still the last one's. One k-point can split bonds that should be equal, by as much as 6% for a soft centre in a narrow gap, and so a splitting of that size doesn't show a real distortion. A guest's move off its site may be false too. Orbitals are Kohn–Sham ones at the supercell's one k-point, which misses the band edges, and count from that functional's own valence-band top with no correction for the cell's charge, so they aren't transition levels. The nearest atoms needn't all be bonded.", "host_band_edges_on_r²SCAN's_structure_with_the_mean_potentials_aligned": {"r²SCAN": {"valence_band_top_eV": 0.0, "conduction_band_bottom_eV": 2.61}, "HSE06": {"valence_band_top_eV": -0.48, "conduction_band_bottom_eV": 2.66}}, "host_static_permittivity_in_r²SCAN_principal_values": [9.8, 9.8, 10.4], "r²SCAN": {"moments_and_shares": "within VASP's atomic spheres", "nearest_atoms_of_the_replaced_atom_Å": {"C": [1.88, 1.88, 1.88, 1.89]}, "by_charge": {"+1": {"nearest_atoms_Å": {"C": [2.2, 2.2, 2.22, 2.25]}, "guest_off_its_site_Å": 0.2, "largest_move_of_a_host_atom_Å": 0.41, "the_cell's_moment_μB": 2, "moment_on_the_guest_μB": 0.47, "highest_filled_orbital": {"eV": -0.2, "percent_on_the_guest": 27}, "lowest_empty_orbital": {"eV": 0.25, "percent_on_the_guest": 35}}, "0": {"no_atom_moved_in_this_functional": true, "nearest_atoms_Å": {"C": [2.19, 2.19, 2.2, 2.24]}, "guest_off_its_site_Å": 0.21, "largest_move_of_a_host_atom_Å": 0.42, "the_cell's_moment_μB": 1, "moment_on_the_guest_μB": 0.24, "highest_filled_orbital": {"eV": 0.04, "percent_on_the_guest": 35}, "lowest_empty_orbital": {"eV": 0.5, "percent_on_the_guest": 36}}, "-1": {"no_atom_moved_in_this_functional": true, "nearest_atoms_Å": {"C": [2.19, 2.19, 2.19, 2.22]}, "guest_off_its_site_Å": 0.07, "largest_move_of_a_host_atom_Å": 0.33, "the_cell's_moment_μB": 0, "highest_filled_orbital": {"eV": 0.29, "percent_on_the_guest": 34}, "lowest_empty_orbital": {"eV": 3.02, "percent_on_the_guest": 3}}}}, "HSE06": {"moments_and_shares": "Hirshfeld's and Voronoi's, in our DFT code", "nearest_atoms_of_the_replaced_atom_Å": {"C": [1.88, 1.88, 1.88, 1.89]}, "by_charge": {"+1": {"nearest_atoms_Å": {"C": [2.22, 2.22, 2.23, 2.27]}, "guest_off_its_site_Å": 0.23, "largest_move_of_a_host_atom_Å": 0.43, "the_cell's_moment_μB": 2, "moment_on_the_guest_μB": 0.23, "highest_filled_orbital": {"eV": -0.15, "percent_on_the_guest": 9}, "lowest_empty_orbital": {"eV": 0.76, "percent_on_the_guest": 10}}, "0": {"nearest_atoms_Å": {"C": [2.19, 2.2, 2.22, 2.24]}, "guest_off_its_site_Å": 0.19, "largest_move_of_a_host_atom_Å": 0.5, "the_cell's_moment_μB": 1, "moment_on_the_guest_μB": 0.12, "highest_filled_orbital": {"eV": -0.05, "percent_on_the_guest": 8}, "lowest_empty_orbital": {"eV": 1.23, "percent_on_the_guest": 10}}, "-1": {"nearest_atoms_Å": {"C": [2.2, 2.2, 2.21, 2.24]}, "guest_off_its_site_Å": 0.07, "largest_move_of_a_host_atom_Å": 0.34, "the_cell's_moment_μB": 0, "highest_filled_orbital": {"eV": 0.22, "percent_on_the_guest": 8}, "lowest_empty_orbital": {"eV": 3.55, "percent_on_the_guest": 1}}}}, "DD-RSH-CAM": {"moments_and_shares": "Hirshfeld's and Voronoi's, in our DFT code", "nearest_atoms_of_the_replaced_atom_Å": {"C": [1.88, 1.88, 1.88, 1.89]}, "by_charge": {"+1": {"nearest_atoms_Å": {"C": [2.21, 2.22, 2.23, 2.27]}, "guest_off_its_site_Å": 0.22, "largest_move_of_a_host_atom_Å": 0.42, "the_cell's_moment_μB": 2, "moment_on_the_guest_μB": 0.24, "highest_filled_orbital": {"eV": -0.13, "percent_on_the_guest": 10}, "lowest_empty_orbital": {"eV": 1.1, "percent_on_the_guest": 10}}, "0": {"nearest_atoms_Å": {"C": [2.19, 2.2, 2.23, 2.24]}, "guest_off_its_site_Å": 0.19, "largest_move_of_a_host_atom_Å": 0.51, "the_cell's_moment_μB": 1, "moment_on_the_guest_μB": 0.12, "highest_filled_orbital": {"eV": -0.04, "percent_on_the_guest": 8}, "lowest_empty_orbital": {"eV": 1.57, "percent_on_the_guest": 10}}, "-1": {"nearest_atoms_Å": {"C": [2.21, 2.21, 2.22, 2.24]}, "guest_off_its_site_Å": 0.06, "largest_move_of_a_host_atom_Å": 0.35, "the_cell's_moment_μB": 0, "highest_filled_orbital": {"eV": 0.24, "percent_on_the_guest": 8}, "lowest_empty_orbital": {"eV": 3.76, "percent_on_the_guest": 1}}}}}, "structure": {"host": {"relaxed_in": "r²SCAN", "relaxed_by": "our DFT code", "cell": {"a": 3.078, "c": 10.077}, "sites": [["Si", "2a", 0, 0, 0], ["Si", "2b", "1/3", "2/3", 0.2501], ["C", "2a", 0, 0, 0.1874], ["C", "2b", "1/3", "2/3", 0.4381]], "starting_structure": "a calculated one from the Alexandria database"}, "defect_in_r²SCAN": {"supercell_vectors_Å": [[0.0, 0.0, 10.077], [9.233, 5.331, 0.0], [0.0, 10.662, 0.0]], "the_16_nearest_atoms_from_the_guest_by_charge_Å": {"+1": [["C", -1.85, 1.06, -0.52], ["C", -0.01, -2.14, -0.52], ["C", 1.87, 1.08, -0.53], ["C", -0.01, 0.0, 2.25], ["C", -0.01, 0.0, -2.84], ["Si", -0.01, -1.87, -2.36], ["Si", -1.63, 0.93, -2.36], ["Si", 1.6, 0.93, -2.38], ["Si", 3.15, -0.01, 0.23], ["Si", 1.57, -2.73, 0.23], ["Si", 1.56, 2.74, 0.23], ["Si", -1.59, 2.73, 0.23], ["Si", -1.59, -2.73, 0.23], ["Si", -3.16, 0.0, 0.23], ["Si", 1.51, -0.89, 2.76], ["Si", -0.02, 1.76, 2.76]], "0": [["C", -1.76, 1.17, -0.58], ["C", 0.14, -2.11, -0.58], ["C", 1.86, 1.06, -0.54], ["C", 0.12, 0.05, 2.23], ["C", 0.1, 0.05, -2.91], ["Si", -1.49, 0.99, -2.41], ["Si", 0.12, -1.81, -2.4], ["Si", -3.04, 0.07, 0.17], ["Si", -1.44, -2.68, 0.17], ["Si", 1.71, 0.97, -2.36], ["Si", -1.46, 2.8, 0.17], ["Si", -1.42, -0.83, 2.72], ["Si", 1.71, -2.68, 0.17], ["Si", 1.69, 2.73, 0.16], ["Si", 3.22, 0.07, 0.16], ["Si", 0.12, 1.82, 2.71]], "-1": [["C", 0.01, -2.09, -0.66], ["C", 1.81, 1.04, -0.66], ["C", -1.81, 1.05, -0.66], ["C", 0.0, 0.0, 2.22], ["C", 0.0, 0.0, -3.02], ["Si", -1.59, 0.92, -2.47], ["Si", 0.01, -1.84, -2.47], ["Si", 1.6, 0.92, -2.47], ["Si", -3.12, 0.02, 0.06], ["Si", -1.54, -2.72, 0.06], ["Si", 1.59, 2.7, 0.06], ["Si", -1.58, 2.7, 0.06], ["Si", 1.55, -2.72, 0.06], ["Si", 3.13, 0.02, 0.06], ["Si", 0.0, 1.78, 2.63], ["Si", -1.54, -0.89, 2.64]]}}}, "notes": {"on all the methods": ["Charges from +1 to −1 were calculated, in a supercell of 96 atoms whose images lie 10.1 Å apart. There, at one mean-value k-point, away from Γ, VASP relaxed 44 defect structures with PBEsol, and then, with r²SCAN, the best at each charge that the defect held. A relaxation stops, often at its first step in the second functional, once it is predicted to gain under 4 meV more in the first or 8 meV in the second (16 after its first step), and that gain is counted. One that runs out of steps may have up to 50 meV left. The size correction (after Kumagai and Oba) uses a static permittivity of 9.8 to 10.4 by axis. Of the structures in PBEsol, 20 began from random distortions on the reported site, at charges of +1, 0 and −1. Where PBEsol left other forms near the best there, the lowest few were relaxed in r²SCAN too. That stage found no clearly lower state that is counted. Each of two sites of Si had its own search through the charges. The numbers here are for the site Si1, on which the defect costs least in r²SCAN, to within 0.05 eV, at a charge of 0.", "The 4f electrons of Er are held in the core, so any band edge, level or trapping that they would bring is left out.", "The levels on the other site are only for information, and are from r²SCAN's energies in the first supercell, counted from HSE06's valence-band top. On Si2 it costs 0.41 eV more in mid-gap, and has (+1/0) at 0.45 eV; (0/−1) at 1.07 eV.", "Only the nearest neighbours are listed, so longer bonds may be left out.", "An element's sites are numbered in the order in which the structure lists them.", "Every value leaves out spin–orbit coupling, which in r²SCAN hardly changes the host's gap.", "The host was relaxed with its symmetry kept. On a coarser k-mesh that both codes took, VASP's gap with the supercell's PAW files differs from our DFT code's in HSE06 by +0.004 eV (+0.1%), and in DD-RSH-CAM by +0.027 eV (+0.8%).", "DD-RSH-CAM's share of exact exchange comes from the electronic permittivity in r²SCAN, and wasn't made self-consistent. Fitted to the screening in the random-phase approximation on r²SCAN's bands, its inverse range is 1.45 Å⁻¹.", "The search can still miss a lower structure. In 91 settled defects of a random sample, twelve further random starting structures at each charge that they held lowered the least energy at some Fermi level by over 0.1 eV in 11, in r²SCAN's first supercell. The median of those falls was 0.4 eV (17% of the gap), and the largest 1.9 eV. Counting unstable charges too, 27 of 424 states fell by over 0.1 eV. This record's values include no such further random structures.", "To scale any error here, 0.1 eV is 3.2% of this crystal's gap in HSE06. The tests and other runs of ours that the methods' notes cite mostly used earlier builds of the programs."], "on r²SCAN": ["Aligned by the mean electrostatic potential, HSE06's valence-band top lies 0.48 eV below r²SCAN's, and its conduction-band bottom 0.05 eV above r²SCAN's, whose gap is 2.61 eV with the supercell's settings. Unless it is said below, a deep level stays put while those edges move, so its depth changes by that edge's shift.", "With r²SCAN, VASP also relaxed the states that are stable or nearly so in a larger supercell, of 184 atoms whose images lie 13.0 Å apart, and corrected them likewise. That changed their energies by −0.08 eV at +1, −0.03 eV at 0, −0.04 eV at 0 with the hole trapped, −0.06 eV at 0 with the hole trapped in another way and −0.10 eV at −1. The results include those changes, while the structures and the relaxation that follows a capture are the first cell's. Any other charge takes the change of the nearest one that was repeated without a trapped carrier. Counting from the valence-band top, the first cell alone gave (+1/0) at 0.44 eV; (0/−1) at 0.98 eV. A still larger cell might move the formation energy by up to as much again, either way.", "At a charge of 0, with one unpaired electron and 69% of the atoms' spin on one Er and two C, it has 4 C at 2.19 to 2.24 Å, where Si had 4 C at 1.88 Å. At a charge of +1, with two unpaired electrons and 69% of the atoms' spin on one Er and three C, it has 4 C at 2.20 to 2.25 Å, where Si had 4 C at 1.88 Å.", "Of that relaxation, 0.09 eV is the correction for the cell's size, mostly for the ions' polarisation beyond it. The motion and its forces are only those within the cell. By the forces that set off that motion, the phonons' mean energy is 67 meV, and so the Huang–Rhys factor is 5.4. That makes the band 0.37 eV wide at half its height in the cold, and 0.40 eV at 300 K. The two states' parabolas cross 2.4 eV up, which is the classical barrier to capture without light. Any error in HSE06's gap passes into these energies. Stiff modes rule the phonons' mean energy, so the Huang–Rhys factor is a lower bound. This isn't the light of a transition within Er's own d or f shells, which wasn't calculated. In our tests of an earlier version of this method in GaN, emission peaks were 0.15 to 0.9 eV too low, or 4 to 26% of its gap.", "The supercell's shape and volume were held, and the strain around this Er reaches its images, so the formation energies may be too high or too low.", "HSE06 often makes so wide a gap too narrow, by a few tenths of an eV or, in the widest, by over 2 eV, so levels may lie further from one edge or both than is given, and one just inside the true gap may be missed. The edges' error also passes into the formation energies of charged states, and of those with a shallow or localised carrier.", "The formation energies count from the elements at 0 K, and not from a real growth, since a compound that limits that is held out so that predictions can be checked on it. So they don't tell how readily the defect forms, and may be below zero."], "on HSE06": ["Our DFT code then relaxed the perfect cell and five of the defect's structures in HSE06, on the same lattice. The perfect cell's atoms hardly moved. The valence-band top and the gap of 3.14 eV are HSE06's by our DFT code for the crystal's own cell, whose atoms were relaxed likewise, but on a k-mesh and with its symmetry kept. That hardly changed the gap.", "At each structure's end our DFT code searched for a lower electronic state, with the net spin free. The atoms were held in that search, so it can miss a state that is lower only once they have moved. For the states that count it found none more than 0.03 eV lower.", "At a charge of +1 the defect was also relaxed from this hybrid's state at a charge of 0, with a further hole put on another C nearby, which gave no clearly lower state with that hole trapped.", "With r²SCAN, VASP also relaxed the states that are stable or nearly so in a larger supercell, of 184 atoms whose images lie 13.0 Å apart, and corrected them likewise. That changed their energies by −0.08 eV at +1, −0.03 eV at 0 and −0.10 eV at −1. HSE06 wasn't run in that cell, and its energies at those charges are given the same changes. Any other charge takes the change of the nearest one that was repeated without a trapped carrier. Where its own hole is spread and not trapped, that state takes the change of the one without it.", "As the Fermi level rises through the gap, the defect's charge goes from +1 to 0, then −1. (+1/0) lies 0.22 eV above the valence-band top and 2.92 eV below the conduction-band bottom. (0/−1) lies 0.71 eV above the valence-band top and 2.43 eV below the conduction-band bottom.", "Counting from the valence-band top, the study from r²SCAN's energies, in the same gap, has (+1/0) at 0.48 eV; (0/−1) at 0.91 eV.", "At a charge of −1, it has 4 C at 2.20 to 2.24 Å, where Si had 4 C at 1.88 Å. At a charge of 0, with one unpaired electron and 45% of the atoms' spin on one C, it has 4 C at 2.19 to 2.24 Å, where Si had 4 C at 1.88 Å.", "The defect's own relaxation in HSE06 gained 0.01 eV at +1, 0.07 eV at 0 and 0.01 eV at −1.", "At a charge of 0 the defect can capture an electron from the conduction-band bottom, which frees 2.43 eV. The atoms then move, by 2.0 amu^½ Å in mass-weighted distance, and give 0.49 eV to phonons, so the emission peaks at 1.94 eV. Of that relaxation, 0.09 eV is the correction for the cell's size, mostly for the ions' polarisation beyond it. The motion and its forces are only those within the cell. By the forces that set off that motion, the phonons' mean energy is 75 meV, and so the Huang–Rhys factor is 6.5. That makes the band 0.45 eV wide at half its height in the cold, and 0.48 eV at 300 K. The two states' parabolas cross 1.9 eV up, which is the classical barrier to capture without light. Any error in HSE06's gap passes into these energies. Stiff modes rule the phonons' mean energy, so the Huang–Rhys factor is a lower bound. This isn't the light of a transition within Er's own d or f shells, which wasn't calculated. This hybrid's light, as it's calculated here, wasn't checked against measurement.", "HSE06 often makes so wide a gap too narrow, by a few tenths of an eV or, in the widest, by over 2 eV, so levels may lie further from one edge or both than is given, and one just inside the true gap may be missed.", "The search can miss holes that are trapped on separate anions, and the hybrid was given a further start for them only where its notes say so, on one choice of atoms. So a state with several holes may lie lower than any here, by some tenths of an eV or more, which would move or add levels on the valence band's side.", "A further hole began with its spin parallel to the others. "], "on DD-RSH-CAM": ["Our DFT code then relaxed the perfect cell and five of the defect's structures in DD-RSH-CAM, on the same lattice. The perfect cell's atoms hardly moved. The valence-band top and the gap of 3.34 eV are DD-RSH-CAM's by our DFT code for the crystal's own cell, whose atoms were relaxed likewise, but on a k-mesh and with its symmetry kept. That hardly changed the gap. DD-RSH-CAM's share of exact exchange falls from 100% at short range to 15% at long range, which is the inverse of the crystal's electronic permittivity, and is half way between at 0.3 Å.", "At each structure's end our DFT code searched for a lower electronic state, with the net spin free. The atoms were held in that search, so it can miss a state that is lower only once they have moved. For the states that count it found none more than 0.03 eV lower.", "At a charge of +1 the defect was also relaxed from this hybrid's state at a charge of 0, with a further hole put on another C nearby, which gave no clearly lower state with that hole trapped.", "With r²SCAN, VASP also relaxed the states that are stable or nearly so in a larger supercell, of 184 atoms whose images lie 13.0 Å apart, and corrected them likewise. That changed their energies by −0.08 eV at +1, −0.03 eV at 0 and −0.10 eV at −1. DD-RSH-CAM wasn't run in that cell, and its energies at those charges are given the same changes. Any other charge takes the change of the nearest one that was repeated without a trapped carrier. Where its own hole is spread and not trapped, that state takes the change of the one without it.", "As the Fermi level rises through the gap, the defect's charge goes from +1 to 0, then −1. (+1/0) lies 0.40 eV above the valence-band top and 2.94 eV below the conduction-band bottom. (0/−1) lies 0.90 eV above the valence-band top and 2.44 eV below the conduction-band bottom.", "Counting from the valence-band top, the study from r²SCAN's energies, in HSE06's gap of 3.1 eV, has (+1/0) at 0.48 eV; (0/−1) at 0.91 eV.", "At a charge of −1, it has 4 C at 2.21 to 2.24 Å, where Si had 4 C at 1.88 Å. At a charge of 0, with one unpaired electron and 46% of the atoms' spin on one C, it has 4 C at 2.19 to 2.24 Å, where Si had 4 C at 1.88 Å. At a charge of +1, with two unpaired electrons and 61% of the atoms' spin on three C and one Er, it has 4 C at 2.21 to 2.27 Å, where Si had 4 C at 1.88 Å.", "The defect's own relaxation in DD-RSH-CAM gained 0.01 eV at +1, 0.08 eV at 0 and 0.01 eV at −1.", "At a charge of 0 the defect can capture an electron from the conduction-band bottom, which frees 2.44 eV. The atoms then move, by 2.1 amu^½ Å in mass-weighted distance, and give 0.49 eV to phonons, so the emission peaks at 1.96 eV. Of that relaxation, 0.09 eV is the correction for the cell's size, mostly for the ions' polarisation beyond it. The motion and its forces are only those within the cell. By the forces that set off that motion, the phonons' mean energy is 75 meV, and so the Huang–Rhys factor is 6.5. That makes the band 0.45 eV wide at half its height in the cold, and 0.47 eV at 300 K. The two states' parabolas cross 2.0 eV up, which is the classical barrier to capture without light. Any error in DD-RSH-CAM's gap passes into these energies. Stiff modes rule the phonons' mean energy, so the Huang–Rhys factor is a lower bound. This isn't the light of a transition within Er's own d or f shells, which wasn't calculated. This hybrid's light, as it's calculated here, wasn't checked against measurement.", "The search can miss holes that are trapped on separate anions, and the hybrid was given a further start for them only where its notes say so, on one choice of atoms. So a state with several holes may lie lower than any here, by some tenths of an eV or more, which would move or add levels on the valence band's side.", "A further hole began with its spin parallel to the others. "]}, "run_times": ["HSE06 single point, with a search for lower states, in our DFT code, 2 runs (96 atoms): 9 to 14 s each on one H200.", "HSE06 relaxation, with a search for lower states, in our DFT code, 5 runs (96 atoms): 9 to 45 s each on one H200.", "HSE06 band edges of the host in our DFT code, 2 runs (8 atoms): 6 to 12 s each on 16 vCPUs (AMD EPYC, Intel Xeon).", "HSE06 relaxation of the host's own cell in our DFT code (8 atoms): 11 s on 8 vCPUs (AMD EPYC).", "DD-RSH-CAM single point, with a search for lower states, in our DFT code, 2 runs (96 atoms): 16 to 21 s each on one H200.", "DD-RSH-CAM relaxation, with a search for lower states, in our DFT code, 5 runs (96 atoms): 17 to 46 s each on one H200.", "DD-RSH-CAM band edges of the host in our DFT code, 2 runs (8 atoms): 9 to 13 s each on 16 vCPUs (AMD EPYC).", "DD-RSH-CAM relaxation of the host's own cell in our DFT code (8 atoms): 19 s on 8 vCPUs (AMD EPYC).", "HSE06 relaxation, with a search for lower states, in our DFT code (96 atoms): 924 s on 8 vCPUs (AMD EPYC).", "DD-RSH-CAM relaxation, with a search for lower states, in our DFT code (96 atoms): 1,597 s on 8 vCPUs (AMD EPYC).", "HSE06 single point of a reference in our DFT code, 2 runs (2 atoms): 9 to 21 s each on 8 vCPUs (AMD EPYC).", "r²SCAN single point, with a search for lower states, in our DFT code, 4 runs (96 atoms): 34 to 112 s each on 8 vCPUs (AMD EPYC).", "r²SCAN single point of a reference in our DFT code, 2 runs (2 atoms): 3 to 5 s each on 8 vCPUs (AMD EPYC).", "G₀W₀ of the host in our DFT code (8 atoms): 16 s on 16 vCPUs (AMD EPYC).", "G₀W₀ of a doped supercell in our DFT code (96 atoms): 40 s on 16 vCPUs (AMD EPYC)."]}